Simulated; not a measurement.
{"formula": "CsCoFe2Cl8", "space_group": "P-1", "property": "magnetic ordering temperature, exchange couplings and magnons", "method": {"name": "r²SCAN linear response, with a classical Monte Carlo", "program": "The DFT code and UppASD 6.0.2"}, "notes": ["These values belong to the calculated collinear order, which may well not be the real one, and another order would have others.", "The spins are turned slightly, with all the electrons free to relax, and the energy is mapped on E = −Σ J e·e over pairs of unit vectors, so a positive J favours parallel spins.", "In a ferrimagnet the Curie–Weiss temperature describes only the susceptibility far above the transition, and says little about the transition itself.", "The response leaves out the U with which the crystal was relaxed.", "The Curie–Weiss temperature is much rougher than an ordering temperature, and can have the wrong sign where couplings compete.", "A coupling's neighbours are the number of such pairs that an atom of its first site has, on average.", "An element's sites are numbered as they come in the structure.", "The remaining notes are on the crystal's structure and ground state.", "The crystal's structure is within 0.1 Å of space group C2/m.", "r²SCAN+U+rVV10 can choose the wrong magnetic order, or give one to a crystal that really has none.", "With a U, an order of the d orbitals can distort a crystal far more than it really does."], "caution": "Some of these results are doubtful; see the notes after them.", "structure": {"cell": {"a": 6.141, "b": 6.184, "c": 9.442, "alpha": 80.59, "beta": 80.26, "gamma": 68.51}, "sites": [["Cs", "1a", 0, 0, 0], ["Co", "1b", 0, 0, 0.5], ["Fe", "2i", 0.396, 0.3968, 0.301], ["Cl", "2i", 0.2077, 0.7161, 0.6908], ["Cl", "2i", 0.2351, 0.2358, 0.5053], ["Cl", "2i", 0.2826, 0.7908, 0.308], ["Cl", "2i", 0.3291, 0.3243, 0.0926]], "relaxed_in": "r²SCAN+U+rVV10 (U = 2.3 eV on Co and 2.5 eV on Fe)", "starting_structure": "a calculated one from the Alexandria database"}, "values": {"curie_temperature_K": 105, "mean_field_temperature_K": 192, "curie_weiss_temperature_K": -133, "model_keeps_the_order": true, "magnon_bandwidth_meV": 46, "spin_wave_stiffness_meV_Å2": 83, "exchange_stiffness_pJ_per_m": 0.61, "mean_spins_with_what_they_induce_μB": {"Co": 2.88, "Fe": 4.44}, "chief_couplings": [{"pair": "Co–Fe", "distance_Å": 4.1, "neighbours": 2, "spins": "opposed", "J_meV": -7.7}, {"pair": "Co–Fe", "distance_Å": 4.18, "neighbours": 4, "spins": "opposed", "J_meV": -13.1}, {"pair": "Fe–Fe", "distance_Å": 5.65, "neighbours": 1, "spins": "parallel", "J_meV": 0.3}, {"pair": "Fe–Fe", "distance_Å": 6.14, "neighbours": 2, "spins": "parallel", "J_meV": 0.8}, {"pair": "Fe–Fe", "distance_Å": 6.18, "neighbours": 2, "spins": "parallel", "J_meV": 1.0}, {"pair": "Fe–Fe", "distance_Å": 6.94, "neighbours": 2, "spins": "parallel", "J_meV": -1.0}]}, "ground_state": {"method": "r²SCAN+U+rVV10", "program": "dft", "energy_above_hull_meV_per_atom": 94, "magnetic_order": "ferrimagnetic", "kind_of_order_is_decided_in_this_method": false}, "notes_on_the_results": {"notes": ["An oxide or a halide without a gap is often a false metal, whose couplings can be far from the real crystal's.", "In this calculation it is a metal. The moments on Cl4 (0.20 μB) and Cl1 (0.10 μB) count as induced, and not as spins. Induced moments are by Hirshfeld's partitioning.", "All of one atom's couplings add up to: Co +67.5, Fe +37.6 meV. In such a sum each counts as positive where it favours this order. The model fades them out between 12 and 24 Å, and each sum is of the faded ones, though the chief couplings are given whole. In the model, parallel spins lie 46 meV per spin above this order, with the structure held.", "In the model this order is stable against every small turn, so no spiral, canting or other order lies lower.", "The magnons are from linear spin-wave theory without anisotropy. Their stiffness is the geometric mean of three principal values that run from 20 to 190 meV Å². The higher magnons would be broadened by the electrons' spin flips.", "The response is on a k-mesh of 315 points, with a smearing of 0.1 eV.", "A metal's distant couplings converge slowly. In our test on 142 metals of up to 16 atoms, by the force theorem, a k-mesh 1.5 times as fine, with the couplings faded out by 36 Å, changed the mean-field temperature by a median 1%. It changed those stiffnesses and magnon speeds that we would give as values by a median 3%, and one in ten by over 14%, and it reversed the order's stability against small turns in 9 of the metals.", "The remaining notes are on the crystal's structure and ground state.", "The crystal's relaxation began in space group C2/m with 12 atoms in the primitive cell, and didn't keep that symmetry.", "The magnetic order is undecided, since the lowest states are too close to rank with confidence.", "The ground state's Fermi level lies about 0.2 eV above a gap of about 1.2 eV, with 1 electron between them for every 12 atoms, and about 0.1 eV below a gap of about 1.5 eV, with 1 hole between them for every 12 atoms.", "The crystal comes out as a metal with its U, which suits insulators: a U favours moments, and an order of charges or orbitals that would open a gap can be missed."]}, "run_times": {"this_property": ["r²SCAN single point (12 atoms, 60 k-points, spin-polarised, light settings): 28 s on 16 vCPUs (Intel Xeon).", "r²SCAN single point with exchange couplings (12 atoms, 315 k-points, spin-polarised): 4.9 min on 16 vCPUs (Intel Xeon).", "UppASD, classical Heisenberg Monte Carlo temperature scan with the model's ground state and spin waves (3 spins and 785 couplings per cell, supercells of some thousands of spins): 5.5 min on 2 vCPUs (AMD EPYC).", "Together these used 97 vCPU-minutes."]}}